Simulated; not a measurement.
{"formula": "BaRh2F12", "space_group": "P-1", "property": "orbital make-up of the electronic states", "method": {"name": "r²SCAN+rVV10, with Löwdin's projections of the states", "program": "our DFT code", "known_error": "In our tests on 61 crystals, our DFT code and VASP agreed within 0.05 eV on a centre and 1 point on a share nine times in ten, but another choice of orbitals often changes a share by 10 to 60% of itself, and typically moves a centre by 0.1 eV, or by 0.3 for an early metal's d and 0.7 for a metal's p."}, "notes": ["Our DFT code projects the states on free atoms' orbitals, made orthogonal by Löwdin's method, and our own script averages over energy, so counts and shares are approximate.", "A shell's centre is the mean energy of the middle 80% of its filled states, over all its element's atoms, and its marks are the means around their 10% and 90% points. Its count includes its share of the bonds, so a formally empty shell has one too.", "What a shell has below the lowest energy that is counted, as in the 2s bands of N, O and F, is left out, so its count can be short.", "Energies are from the valence-band top, and states are counted down to −12 eV, or −17 for Ba 5p. A shell may have gaps between its marks, so its centre is a mean and needn't be a level. Weight in a distant band can pull a mark far out, and the centre too.", "The shares of the highest filled and the lowest empty state are means over any states that are degenerate with them. Those within 0.3 eV can differ, since a flatter band nearby can outweigh that state.", "The rest of the states lies in shells that aren't named, such as most elements' outer s, or in no orbital, as between the atoms. Most metals' empty p shells aren't projected on, so their neighbours' counts and shares take in part of that weight.", "The empty d shell of Ba is projected on for the shares, and not for the counts.", "The d shell of Ba is wide enough to take in part of the neighbours' states, so its weight in the filled states can be too high.", "These states are calculated without spin–orbit coupling, which would split Ba 5p.", "The remaining notes are on the crystal's structure and ground state.", "Without a U, the gap in r²SCAN+rVV10 of a compound with moments on an open d shell can be several times too narrow.", "r²SCAN+rVV10 can choose the wrong magnetic order, or give one to a crystal that really has none."], "caution": "The crystal's structure or ground state is in some doubt; see the notes after the results.", "structure": {"cell": {"a": 4.837, "b": 4.894, "c": 8.733, "alpha": 92.15, "beta": 101.95, "gamma": 97.28}, "sites": [["Ba", "1a", 0, 0, 0], ["Rh", "2i", 0.3125, 0.3946, 0.7238], ["F", "2i", 0.0444, 0.8254, 0.3061], ["F", "2i", 0.1541, 0.6783, 0.6216], ["F", "2i", 0.2242, 0.5344, 0.9108], ["F", "2i", 0.3326, 0.3762, 0.225], ["F", "2i", 0.3949, 0.2375, 0.5521], ["F", "2i", 0.4629, 0.1116, 0.8507]], "relaxed_in": "r²SCAN+rVV10", "starting_structure": "a calculated one from the Open Quantum Materials Database"}, "values": {"filled_shells": {"Ba 5p": {"electrons_per_atom": 6.0, "centre_eV": -10.12, "lower_mark_eV": -10.2, "upper_mark_eV": -8.7}, "Rh 4d": {"electrons_per_atom": 6.3, "centre_eV": -4.67, "lower_mark_eV": -6.8, "upper_mark_eV": -0.5}, "F 2p": {"electrons_per_atom": 5.5, "centre_eV": -3.43, "lower_mark_eV": -6.0, "upper_mark_eV": -1.8}}, "shares_within_0.3_eV_of_the_valence_band_top_percent": {"Rh 4d": 52, "F 2p": 46, "the rest": 2}, "shares_within_0.3_eV_of_the_conduction_band_bottom_percent": {"Rh 4d": 55, "F 2p": 43, "the rest": 1}, "shares_of_the_highest_filled_state_percent": {"Rh 4d": 51, "F 2p": 47, "the rest": 1}, "shares_of_the_lowest_empty_state_percent": {"Rh 4d": 58, "F 2p": 39, "Ba 5d": 1, "the rest": 2}}, "ground_state": {"method": "r²SCAN+rVV10", "program": "our DFT code", "energy_above_hull_meV_per_atom": 0, "magnetic_order": "antiferromagnetic", "kind_of_order_is_decided_in_this_method": false}, "notes_on_the_results": {"notes": ["The highest energy at which Ba 5p holds most of the states is −9.97 eV, and the next band begins 2.75 eV above that.", "The remaining notes are on the crystal's structure and ground state.", "The crystal's relaxation began in space group P1 with 15 atoms in the primitive cell, and ended within 0.03 Å of the higher symmetry of space group P-1.", "The magnetic order is undecided, since the lowest states are too close to rank with confidence.", "The ground state leaves out spin–orbit coupling, which is strong on Rh, and can change or remove the moments, and with them the order and any gap."]}, "run_times": {"this_property": ["Our DFT code, r²SCAN+rVV10 single point with density of states, 2 runs (30 atoms, 108 k-points, 576-point k-mesh for the density of states, spin-polarised): 15 to 16 min each on 16 vCPUs (AMD EPYC).", "Of these, the runs added for the analysis of the shells (methods run: r²SCAN+rVV10) used 4.1 vCPU-hours.", "Of these, the runs added for the analysis of the band edges (methods run: r²SCAN+rVV10) used 4.3 vCPU-hours.", "A calculation may also rest on runs that weren't added for it."]}}